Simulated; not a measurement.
{"formula": "CaMg(AsO4)F", "space_group": "C2/c", "property": "point defect", "of": {"defect": "Si on As's site"}, "method": {"name": "r²SCAN supercell at one k-point, searched from several starting structures in PBEsol, corrected for its size, and set against HSE06's band edges", "program": "VASP 6.6.1, with our DFT code for the band edges and the permittivity, and pydefect 0.10.1 for the correction", "known_error": "Twenty-four acceptors' levels were 0.26 eV from measured ones on average, and mostly too deep; formation energies were 0.5 eV off for Schottky and Frenkel pairs, nearly all in halides, and a like calculation of neutral oxygen vacancies was 0.8 eV off."}, "notes": ["Charges from +1 to −1 were calculated, in a supercell of 80 atoms whose images lie 10.0 Å apart. There, at one mean-value k-point, away from Γ, VASP relaxed eight defect structures with PBEsol, and then, with r²SCAN, the best at each charge that the defect held. A relaxation stops, often at its first step in the second functional, once it is predicted to gain under 4 meV more in the first or 8 meV in the second, and that gain is counted. One that runs out of steps may have up to 50 meV left. The size correction (after Kumagai and Oba) uses a static permittivity of 7.9 to 15.1 by axis.", "Each charge's spin was chosen in PBEsol, at a k-point that splits degenerate levels, so a higher one may be the true one. Only the nearest neighbours are listed, so longer bonds may be left out. HSE06 often makes so wide a gap too narrow, by a few tenths of an eV or, in the widest, by over 2 eV, so levels may lie further from one edge or both than is given, and one just inside the true gap may be missed. The edges' error also passes into the formation energies of charged states, and of those with a shallow or localised carrier.", "The remaining notes are on the crystal's structure and ground state.", "The gap in r²SCAN is typically 20 to 30% too narrow, by our tests."], "caution": "Some of these results are doubtful; see the notes after them.", "values": {"host_band_gap_eV": 6.32, "stable_charges": [0, -1], "further_charges_may_be_stable": true, "transition_levels": [{"charges": "0/-1", "above_valence_band_eV": 1.56, "below_conduction_band_eV": 4.76}], "formation_energy_with_fermi_level_at_valence_band_top_eV": {"0": 1.88, "-1": 3.44}, "formation_energy_with_fermi_level_in_mid_gap_eV": 0.28, "growth_for_these_energies": {"favours_the_defect": "most", "chemical_potentials_from_elements_at_0_K_eV": {"Si": -7.22, "As": -3.15}, "in_equilibrium_with": ["O₂ gas at 1000 K and 1 bar", "solid CaF₂ from the Materials Project", "solid Mg₂SiO₄ from the Materials Project", "solid CaMgSiO₄ from the Materials Project", "solid CaMgSi₂O₆ from the Materials Project"]}, "unpaired_electrons": {"0": 1, "-1": 0}, "capture_of_a_carrier": {"charge_before": 0, "captures": "electron", "zero_phonon_line_eV": 4.76, "relaxation_energy_eV": 1.39, "mean_phonon_energy_meV": 62, "huang_rhys_factor": 22.4, "classical_barrier_to_nonradiative_capture_eV": 2.04, "emission_peak_if_radiative_eV": 3.37, "emission_width_at_300_K_eV": 0.76}}, "structure": {"cell": {"a": 6.698, "b": 8.944, "c": 7.066, "beta": 113.42}, "sites": [["Ca", "4e", 0, 0.3322, 0.25], ["Mg", "4a", 0, 0, 0], ["As", "4e", 0, 0.6787, 0.25], ["O", "8f", 0.1133, 0.2151, 0.6203], ["O", "8f", 0.179, 0.438, 0.9231], ["F", "4e", 0, 0.0818, 0.25]], "relaxed_in": "r²SCAN", "starting_structure": "a measured one from the Crystallography Open Database"}, "ground_state": {"method": "r²SCAN", "program": "our DFT code", "energy_above_hull_meV_per_atom": 0, "magnetic_order": "none"}, "notes_on_the_results": {"notes": ["Aligned by the mean electrostatic potential, HSE06's valence-band top lies 0.83 eV below r²SCAN's, and its conduction-band bottom 0.39 eV above r²SCAN's, whose gap is 5.10 eV with the supercell's settings. Unless it is said below, a deep level stays put while those edges move, so its depth changes by that edge's shift.", "At a charge of −1, it has 4 O at 1.64 Å, where As had 4 O at 1.69 Å. At a charge of 0, with one unpaired electron and 83% of the atoms' spin on two O, it has 4 O at 1.62 to 1.65 Å, where As had 4 O at 1.69 Å. At a charge of +1, with two unpaired electrons and 73% of the atoms' spin on four O, it has 4 O at 1.62 to 1.64 Å, where As had 4 O at 1.69 Å.", "At a charge of 0 the defect can capture an electron from the conduction-band bottom, which frees 4.76 eV. The atoms then move, by 3.3 amu^½ Å in mass-weighted distance, and give 1.39 eV to phonons, so the emission peaks at 3.37 eV. Of that relaxation, 0.55 eV is the correction for the cell's size, mostly for the ions' polarisation beyond it. The motion and its forces are only those within the cell. By the forces that set off that motion, the phonons' mean energy is 62 meV, and so the Huang–Rhys factor is 22. That makes the band 0.69 eV wide at half its height in the cold, and 0.76 eV at 300 K. The two states' parabolas cross 2.0 eV up, which is the classical barrier to capture without light. Any error in HSE06's gap passes into these energies. Stiff modes rule the phonons' mean energy, so the Huang–Rhys factor is a lower bound. The electron is taken from its band's edge, though by this method it first traps itself in this crystal, by 0.97 eV, which would lower the zero-phonon line by as much. In our tests in GaN, this method's emission peaks were 0.15 to 0.9 eV too low.", "At a charge of +1 at least one starting structure didn't settle, or rearranged the whole cell, and is left out.", "At a charge of +1, but for the move of the valence-band top to HSE06's, holes are bound hardly more deeply than in the perfect crystal, if at all, and may lie on the host. So that charge isn't counted. Whether a charge more positive than 0 is stable isn't known, since that turns on an energy that this method can't give.", "These numbers aren't settled, and are only for information. With the Fermi level at the valence-band top, the formation energy came out at 1.17 eV at a charge of +1. Counted from the valence-band top, the runs put the level (+1/0) at 0.70 eV.", "F₂ and O₂ are taken as no richer than at 1000 K and 1 bar, and all else is at 0 K. With the Fermi level less than 2.88 eV below the conduction-band bottom its energy is below zero, so it would form until it had pushed the Fermi level back."]}, "run_times": {"this_property": ["Our DFT code, r²SCAN single point (16 atoms, 48 k-points): 9 s on 4 vCPUs (AMD EPYC).", "Our DFT code, HSE06 single point (16 atoms, 30 k-points): 32 s on 16 vCPUs (AMD EPYC).", "Our DFT code, r²SCAN single point with band energies (16 atoms, 120 k-points, bands at 4 k-points): 16 s on 4 vCPUs (AMD EPYC).", "Our DFT code, r²SCAN DFPT Γ-point phonons, permittivity and Born charges with their ground state (16 atoms, 48 k-points, further k-points of its own for the field's response): 23 s on 16 vCPUs (AMD EPYC).", "pydefect, finite-size charge corrections, 10 runs: 2 s each on 4 vCPUs, summing to 20 s.", "Its runs, timed or not, include those on the perfect crystal, and any on an element, but not those behind its hull of competing phases."]}}